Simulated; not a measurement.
{"formula": "PbLa3VO8", "space_group": "Cmcm", "property": "spin–orbit splittings at the band edges", "method": {"name": "r²SCAN with spin–orbit coupling", "program": "dft", "known_error": "In our tests on 11 semiconductors with no atom heavier than tellurium, r²SCAN's split-off energies were typically 5% under the measured ones (in Carrier and Wei, arXiv:cond-mat/0403409), while its gaps are usually too narrow, and its spin splittings have had only one test against measurement (Sakano et al., arXiv:1205.3005)."}, "notes": ["The bands, and so the gap, were made self-consistent with spin–orbit coupling, with no atom moved.", "The crystal has an inversion, which with time reversal keeps every level twofold, so no band's spins are split.", "Coordinates of k are in the reciprocal axes of the conventional cell.", "The remaining notes are on the crystal's structure and ground state.", "In our tests on thirteen oxides of pentavalent V, the gap in r²SCAN was from 13% narrower than the measured one to 30% wider, and more often wider."], "structure": {"cell": {"a": 5.879, "b": 17.956, "c": 7.913}, "sites": [["Pb", "4c", 0, 0.2103, 0.25], ["La", "4c", 0, 0.0067, 0.25], ["La", "8f", 0, 0.3954, 0.5115], ["V", "4c", 0, 0.8133, 0.25], ["O", "8e", 0.2577, 0, 0], ["O", "8f", 0, 0.2404, 0.5742], ["O", "8g", 0.234, 0.8727, 0.25], ["O", "8g", 0.2479, 0.118, 0.25]], "relaxed_in": "r²SCAN", "starting_structure": "a measured one from the Crystallography Open Database"}, "values": {"r²SCAN_gap_without_the_coupling_eV": 2.98, "r²SCAN_gap_with_the_coupling_eV": 2.99, "valence_top_at": "near k = (0.44, 0.02, 0.21)", "conduction_bottom_at": "near k = (0, 0, 0.46)", "valence_spin_splitting_meV": 0, "valence_spin_splitting_coefficient_α_eV_Å": 0, "conduction_spin_splitting_meV": 0, "conduction_spin_splitting_coefficient_α_eV_Å": 0}, "ground_state": {"method": "r²SCAN", "program": "dft", "energy_above_hull_meV_per_atom": 0, "magnetic_order": "none"}, "notes_on_the_results": {"notes": ["Without the coupling, neither edge is a threefold level that lies clear of the other bands, so no split-off energy is given."]}, "run_times": {"this_property": ["r²SCAN+SOC single point with band energies (26 atoms, 24 k-points, with a search for the band edges over many further k-points): 37 s on 16 vCPUs (AMD EPYC)."]}}